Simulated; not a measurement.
{"guest": "Ga", "face": "CoSi₂(111)", "about": "Ga in place of Si, from the face inwards. That bears on whether it gathers at the face of a growing film of CoSi2, or is buried in it. The face was cut from the crystal with a = 5.35 Å, with Si outermost. ", "method": "Plane-wave PAW DFT in VASP 6.6.1, with its usual datasets at 450 eV. rev-vdW-DF2 made the structures, from the proposals of the learned potential PET-MAD. RPBE, BEEF-vdW and r²SCAN+rVV10 are single points on those, with all lengths scaled to each one's own lattice. The face is an ideal one, in a small cell with no other defect, and energies are electronic unless they say otherwise. The slab is Co16Si32, 10.7 Å thick with its lowest 12 atoms held, in a cell of 0.50 nm² by 24.3 Å. Its k-mesh is 3×3 for structures and 5×5 for energies, which are extrapolated from a Gaussian smearing of 0.2 eV, and have a dipole correction. The slab's runs have no spin, and each state was tested for a magnet from one start in rev-vdW-DF2. Against rev-vdW-DF2's, lengths are +0.7% in RPBE, +0.2% in BEEF-vdW, -0.7% in r²SCAN+rVV10. The guest is counted from GaH3 less 3/2 H2, in the gas, and the atom that it replaces from solid Si, which needn't be in equilibrium with this compound.", "search": "One Si atom was replaced in each of 4 of its planes. At each site, PET-MAD relaxed 32 starts up to 1.5 Å off the site, and DFT the lowest one or two that stayed within 2.4 Å of it and left the other atoms on theirs. Any structure in which whole planes of the film had slid was set aside, even if lower, since these values are for the unfaulted film. The guest may be lower between the atoms, on top of the face, or where a neighbour has filled the site, none of which is sought here, and nor is any barrier.", "known_errors": ["Our check against measurements, mostly quoted ones, had only lone atoms in pure metals, with no halogen and only two on a lattice site. It added the interstitials' zero-point energies. For the deepest H's energy against the enthalpy of solution in the bulk, in 14 cases (H), rev-vdW-DF2 was off by a mean 0.11 eV (24% of their mean size), and by 21% in the changes between them, which met our mark. The first figure is 42% in RPBE, 52% in BEEF-vdW and 23% in r²SCAN+rVV10. For the face's state against the deepest, beside the enthalpy of segregation, in 15 cases (C, S, Si and H), rev-vdW-DF2 was off by a mean 0.29 eV (23% of their mean size), and by 56% in the changes between them, which missed our mark. The first figure is 25% in RPBE, 25% in BEEF-vdW and 30% in r²SCAN+rVV10. Those on a lattice site were off by 0.70 eV (50%) and 0.75 eV (79%), against measurements that we had marked beforehand as weak.", "In random samples, the differences between a case's states and tops moved by a mean 0.01 eV (1% of their mean size) and at most 0.10 eV, in 174 cases, with two more k-points each way in rev-vdW-DF2. Lone atoms' formation energies then moved by a mean 0.01 eV (1% of their mean size) and at most 0.14 eV, in 171 cases. The Bader charges' grid wasn't tested.", "Our DFT code, a second code with its own datasets, differed on the energies between states and tops by a mean 0.02 eV (1% of their mean size) and at most 0.14 eV, in 122 cases, and in r²SCAN+rVV10 by a mean 0.02 eV (1% of their mean size) and at most 0.15 eV, in 122 cases. It didn't repeat the formation energies.", "On lattice sites, a larger slab moved those differences in rev-vdW-DF2 by a mean 0.11 eV (13% of their mean size) and at most 0.53 eV, in 18 cases, and the formation energies by a mean 0.09 eV (5% of their mean size) and at most 0.59 eV, in 20 cases.", "Between the atoms, a larger slab moved those differences in rev-vdW-DF2 by a mean 0.08 eV (4% of their mean size) and at most 0.37 eV, in 9 cases, and the formation energies by a mean 0.05 eV (4% of their mean size) and at most 0.20 eV, in 9 cases.", "With three times the starts, on the same potential, 1 of 119 states and 1 of 15 tops were new or over 0.05 eV lower."], "sites": [{"site_under_the_outermost_atoms_Å": 0.0, "the_guest_lies": "in the site", "formation_energy_eV": {"rev-vdW-DF2": -1.25, "RPBE": -0.91, "BEEF-vdW": -1.18, "r²SCAN+rVV10": -1.17, "range": "0.34 eV, 30% of their mean size", "signs": "agree"}, "energy_over_that_at_6.1_Å_eV": {"rev-vdW-DF2": -0.4, "RPBE": -0.42, "BEEF-vdW": -0.5, "r²SCAN+rVV10": -0.34, "range": "0.16 eV, 39% of their mean size", "signs": "agree"}, "in_rev-vdW-DF2": {"move_off_the_site_Å": 0.28, "height_over_the_clean_face's_outermost_atoms_Å": 0.28, "nearest_neighbours_Å": {"Co": [2.41, 2.41, 2.41], "Si": [2.8, 2.8, 2.8]}, "bader_charge_e": 0.33, "largest_move_of_a_film_atom_Å": 0.03, "it_and_its_neighbours_Å": "Ga 0.00 0.00 0.28; Co 0.00 -2.21 -0.69; Co 1.91 1.10 -0.69; Co -1.91 1.10 -0.69; Si 0.00 2.18 -1.47; Si -1.89 -1.09 -1.47; Si 1.89 -1.09 -1.47"}}, {"site_under_the_outermost_atoms_Å": 1.5, "the_guest_lies": "in the site", "formation_energy_eV": {"rev-vdW-DF2": -0.79, "RPBE": -0.39, "BEEF-vdW": -0.62, "r²SCAN+rVV10": -0.75, "range": "0.40 eV, 63% of their mean size", "signs": "agree"}, "energy_over_that_at_6.1_Å_eV": {"rev-vdW-DF2": 0.06, "RPBE": 0.09, "BEEF-vdW": 0.07, "r²SCAN+rVV10": 0.07, "range": "0.03 eV, of values near zero", "signs": "agree"}, "in_rev-vdW-DF2": {"move_off_the_site_Å": 0.01, "height_over_the_clean_face's_outermost_atoms_Å": -1.45, "nearest_neighbours_Å": {"Co": [2.37, 2.37, 2.37, 2.39], "Si": [2.66, 2.66, 2.66, 2.68, 2.68, 2.68]}, "bader_charge_e": 0.42, "largest_move_of_a_film_atom_Å": 0.07, "it_and_its_neighbours_Å": "Ga 0.00 0.00 -1.45; Co 1.93 -1.11 -0.64; Co 0.00 2.23 -0.64; Co -1.93 -1.11 -0.64; Co 0.00 0.00 -3.85; Si 0.00 -2.21 0.02; Si -1.91 1.10 0.02; Si 1.91 1.10 0.02; Si 0.00 2.19 -2.98; Si 1.90 -1.10 -2.98; Si -1.90 -1.10 -2.98"}}, {"site_under_the_outermost_atoms_Å": 4.5, "the_guest_lies": "in the site", "formation_energy_eV": {"rev-vdW-DF2": -0.86, "RPBE": -0.48, "BEEF-vdW": -0.68, "r²SCAN+rVV10": -0.82, "range": "0.38 eV, 54% of their mean size", "signs": "agree"}, "energy_over_that_at_6.1_Å_eV": {"rev-vdW-DF2": 0.0, "RPBE": 0.0, "BEEF-vdW": 0.0, "r²SCAN+rVV10": 0.0, "range": "0.00 eV, of values near zero", "signs": "too near zero to tell"}, "in_rev-vdW-DF2": {"move_off_the_site_Å": 0.03, "height_over_the_clean_face's_outermost_atoms_Å": -4.51, "nearest_neighbours_Å": {"Co": [2.37, 2.37, 2.37, 2.38], "Si": [2.68, 2.68, 2.69, 2.7, 2.7, 2.7]}, "bader_charge_e": 0.42, "largest_move_of_a_film_atom_Å": 0.07, "it_and_its_neighbours_Å": "Ga 0.00 0.00 -4.51; Co -1.94 -1.12 -3.74; Co 0.00 2.24 -3.74; Co 1.94 -1.12 -3.74; Co 0.00 0.00 -6.89; Si 1.90 1.10 -2.97; Si 0.00 -2.19 -2.96; Si -1.90 1.10 -2.96; Si 0.00 2.19 -6.09; Si 1.90 -1.10 -6.09; Si -1.90 -1.10 -6.09"}}, {"site_under_the_outermost_atoms_Å": 6.1, "the_guest_lies": "in the site", "formation_energy_eV": {"rev-vdW-DF2": -0.86, "RPBE": -0.49, "BEEF-vdW": -0.69, "r²SCAN+rVV10": -0.83, "range": "0.37 eV, 52% of their mean size", "signs": "agree"}, "in_rev-vdW-DF2": {"move_off_the_site_Å": 0.01, "height_over_the_clean_face's_outermost_atoms_Å": -6.08, "nearest_neighbours_Å": {"Co": [2.36, 2.36, 2.36, 2.38], "Si": [2.69, 2.69, 2.69, 2.7, 2.7, 2.7]}, "bader_charge_e": 0.42, "largest_move_of_a_film_atom_Å": 0.08, "it_and_its_neighbours_Å": "Ga 0.00 0.00 -6.08; Co 0.00 -2.23 -6.86; Co -1.94 1.12 -6.86; Co 1.94 1.12 -6.86; Co 0.00 0.00 -3.70; Si -1.90 -1.10 -7.65; Si 1.90 -1.10 -7.65; Si 0.00 2.19 -7.65; Si 1.90 1.10 -4.50; Si -1.90 1.09 -4.50; Si 0.00 -2.19 -4.50"}}], "run_times": ["rev-vdW-DF2 single points on a crystal at several volumes in VASP, 2 runs (2 to 3 atoms): 390 to 395 s each on 16 vCPUs (AMD EPYC).", "RPBE single points on a crystal at several volumes in VASP, 2 runs (2 to 3 atoms): 23 to 37 s each on 16 vCPUs (AMD EPYC).", "BEEF-vdW single points on a crystal at several volumes in VASP, 2 runs (2 to 3 atoms): 395 to 445 s each on 16 vCPUs (AMD EPYC).", "r²SCAN+rVV10 single points on a crystal at several volumes in VASP, 2 runs (2 to 3 atoms): 148 to 367 s each on 16 vCPUs (AMD EPYC).", "a search with the learned potential PET-MAD, 5 runs (48 atoms): 32 to 75 s each on 16 vCPUs (AMD EPYC, Intel Xeon).", "rev-vdW-DF2 relaxation of a slab in VASP, with the learned potential PET-MAD choosing the steps, 6 runs (48 atoms): 212 to 344 s each on 16 vCPUs (AMD EPYC, Intel Xeon).", "rev-vdW-DF2 single point on a slab in VASP, with Bader's charges by critic2, 5 runs (48 atoms): 380 to 617 s each on 16 vCPUs (AMD EPYC, Intel Xeon).", "RPBE, BEEF-vdW and r²SCAN+rVV10 single points on a slab in VASP, 5 runs (48 atoms): 1,282 to 2,705 s each on 16 vCPUs (AMD EPYC).", "rev-vdW-DF2 test for spin in VASP, 5 runs (48 atoms): 397 to 619 s each on 16 vCPUs (AMD EPYC, Intel Xeon).", "rev-vdW-DF2 relaxation of a molecule, and its single points in four functionals, in VASP, 2 runs (2 to 4 atoms): 132 to 321 s each on 16 vCPUs (AMD EPYC)."]}